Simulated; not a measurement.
{"material": "amorphous Ge₈₄Al₁₆ oxide", "nominal_atomic_percent": {"Al": 5.48, "Ge": 28.77, "O": 65.75}, "how_its_cells_were_made": "The learned potential PET-MAD-S 1.6 cooled 6 melts of about 101 atoms (starting temperature 3300 to 3700 K) at 72 to 82 K/ps, with its pressure corrected to DFT's, to 45% of their starting temperature, and then to 300 K in a few ps. VASP, in r²SCAN+rVV10 without spin, then relaxed each glass's atoms and volume at 0 K. Springs kept the hot anions from pairing. So fast a quench leaves more disorder than a real glass has, and the composition may really crystallise or unmix.", "cell": "Number 2 of 6. One cell's values scatter about the glass's.", "atoms_in_the_cell": {"Al": 6, "Ge": 29, "O": 67}, "structure": {"method": "A learned potential's quench, last relaxed in r²SCAN+rVV10 by our DFT code.", "cubic_cell_side_angstrom": 11.588, "positions_angstrom": {"Al": [[9.53, 4.83, 7.46], [0.29, 6.74, 2.65], [2.61, 9.85, 6.2], [0.16, 10.06, 1.71], [0.47, 0.16, 7.44], [7.05, 6.66, 8.83]], "Ge": [[10.88, 9.26, 5.84], [6.3, 6.07, 0.3], [1.89, 2.53, 6.25], [5.25, 3.71, 1.59], [0.21, 4.96, 5.25], [9.41, 11.57, 6.22], [7.25, 9.57, 9.26], [7.53, 1.64, 2.49], [2.61, 2.06, 1.18], [3.95, 0.53, 10.38], [4.76, 8.25, 2.24], [6.54, 8.65, 4.64], [11.29, 8.33, 9.07], [10.77, 5.31, 10.04], [9.1, 7.38, 3.88], [9.42, 2.9, 4.83], [2.33, 0.33, 3.73], [0.26, 4.14, 0.92], [9.93, 11.13, 9.49], [6.41, 0.23, 5.34], [9.28, 0.08, 0.96], [4.78, 1.87, 7.5], [1.41, 10.34, 10.29], [7.0, 4.06, 6.88], [7.02, 4.77, 3.94], [1.88, 9.17, 3.61], [9.33, 5.66, 1.14], [5.27, 8.34, 7.38], [6.16, 10.56, 0.53]], "O": [[11.29, 11.03, 5.86], [8.23, 5.94, 4.43], [3.1, 10.65, 10.05], [9.21, 1.49, 2.06], [10.17, 9.39, 9.91], [6.57, 1.07, 3.8], [5.4, 6.93, 8.38], [0.79, 6.13, 4.16], [1.24, 8.66, 9.84], [0.96, 2.62, 1.43], [5.18, 0.29, 11.58], [5.16, 7.27, 0.86], [5.34, 4.62, 0.14], [7.19, 6.14, 10.46], [9.63, 1.2, 4.9], [4.83, 1.01, 8.99], [9.83, 4.28, 9.04], [2.14, 1.75, 4.65], [1.02, 10.79, 3.13], [8.0, 8.11, 8.74], [2.07, 11.11, 7.17], [3.6, 3.31, 1.87], [1.63, 4.2, 5.87], [1.28, 8.92, 5.26], [0.55, 1.88, 7.07], [1.02, 10.61, 0.35], [10.02, 6.75, 2.44], [0.85, 5.66, 1.45], [6.16, 4.42, 5.43], [5.81, 9.79, 8.27], [9.93, 6.32, 11.25], [0.55, 8.48, 2.48], [3.04, 8.34, 2.59], [0.38, 4.27, 10.76], [10.82, 3.75, 4.33], [10.48, 7.89, 4.76], [0.32, 11.32, 9.28], [3.79, 8.68, 6.6], [7.96, 8.64, 3.58], [10.1, 4.11, 1.36], [5.36, 9.85, 1.9], [2.9, 1.76, 11.08], [5.92, 10.25, 4.82], [8.15, 11.04, 9.27], [11.19, 6.6, 8.95], [8.07, 3.29, 3.65], [6.51, 2.52, 1.41], [5.46, 7.64, 3.71], [7.68, 0.48, 6.47], [9.89, 0.52, 10.99], [3.01, 0.68, 2.18], [8.72, 3.52, 6.41], [9.14, 9.84, 5.95], [3.31, 2.73, 7.25], [11.44, 8.81, 7.42], [6.12, 2.99, 7.86], [7.5, 11.5, 1.27], [10.14, 0.33, 7.85], [6.57, 7.92, 6.19], [7.79, 5.42, 7.7], [10.05, 10.32, 1.69], [3.08, 10.48, 4.47], [7.64, 5.8, 1.52], [10.68, 5.53, 6.43], [4.99, 0.94, 6.05], [5.64, 4.8, 2.92], [6.73, 9.39, 10.99]]}}, "density": {"method": "The volume that VASP's r²SCAN+rVV10 gave after the learned potential's quench.", "known_error": "It was 4% from the measured density (root mean square) in 45 oxide glasses and dense films.", "g_per_cm3": 3.56}, "thermal_conductivity": {"method": "Calculated by the harmonic theory of Allen and Feldman, in r²SCAN+rVV10 without spin, by our plane-wave PAW DFT code. That relaxed the cell's atoms again at its volume, to 0.003 eV/Å, and found its force constants by perturbation theory, at 500 eV and Γ. They were interpolated to 4×4×4 wavevectors, with the long-ranged forces of the Born charges. A mode's diffusivity sums its couplings to the others by the heat flux, and we gave that sum's delta function a Gaussian's standard deviation of 1.1 meV, which is four spacings of the lower half of the modes. The modes have Bose–Einstein statistics, and the structure is frozen at every temperature. Anharmonicity, the long free paths of sound waves, any electrons' heat and a film's interfaces are left out.", "known_error": "It usually reads low, and it failed its check on films. For about 55 bulk oxide glasses at room temperature, it gave a median 0.8 of the measured value, and 0.65 to 1.1 for eight in ten. About a quarter of those were measured as diffusivities, which we multiplied by our own heat capacities. For 19 oxide and nitride films the median was 0.8 too, but that range was 0.5 to 1.6, and it predicted the changes between one laboratory's films no better than assuming none. In–Zn and In–Ga–Zn oxides read 0.45 to 0.75, and no oxide of Hf or Zr could be checked. Other temperatures are nearly unchecked, and the cold values can be much lower still, as Si₃N₄'s was at 100 K.", "at_300_k_w_per_m_k": 0.609, "along_x_y_and_z_at_300_k_w_per_m_k": [0.603, 0.545, 0.679], "by_temperature_w_per_m_k": {"100 K": 0.379, "150 K": 0.479, "200 K": 0.539, "250 K": 0.58, "300 K": 0.609, "400 K": 0.648, "500 K": 0.671, "600 K": 0.686}}, "dielectric_response": {"method": "Perturbation theory in r²SCAN+rVV10 by our DFT code, on a shifted 2×2×2 mesh, with the ions' part from the harmonic modes at Γ. One soft mode can dominate that part in a cell.", "known_error": "These weren't themselves checked against measurements. In 356 oxide cells both constants were a median 2% above those of a method in VASP, whose static constant erred by about 25% against measured oxides. That one was 1.6 to 1.8 times too high for five of nine films with much La or Zr, and only 0.4 to 0.6 of the four highest measured constants, those of Nb₂O₅, SrTa₂O₆, LaLuO₃ and a bismuth borate.", "electronic_dielectric_constant": 2.66, "static_dielectric_constant": 6.82, "mean_born_charges_e": {"Al": 2.67, "Ge": 3.29, "O": -1.66}}, "run_times": ["r²SCAN+rVV10 relaxation, perturbation theory with a field and Allen–Feldman sums in our DFT code (102 atoms): 623 s on 16 vCPUs (AMD EPYC)."]}